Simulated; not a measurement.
{"material": "amorphous SiO₂/largely crystalline HfO₂ with an oxide layer of 75% Ti and 25% W", "family": "dipole layers between amorphous silica and largely crystalline hafnia", "design": {"dopant": "W", "codopant": "Ti", "share": 75}, "added_cations_1e14_per_cm2": {"Ti": 5.44, "W": 1.81}, "method": "Learned potentials made this structure. NEP89 quenched the two films, and PET-MAD relaxed them, and then, with every mass set to 25 u, melted the middle of the stack at 5000 K, held it at 3200 K for 4.5 ps, cooled it to 1400 K in 9 ps and then to 100 K, and relaxed it. r²SCAN at 500 eV (PAW, Γ point, dipole correction) then relaxed it for up to 12 steps, towards 0.12 eV/Å. Atoms tagged 0 stayed where the potentials put them, and those tagged 2 moved as one body. The undoped stacks' and crystalline oxides' values were calculated beforehand in the DFT code, with the same PAW files. A threshold shift is the vacuum step of a blank, which is the same stack with a layer of HfO₂, less this stack's.", "check_against_measurements": "This method missed its check: for six elements, differences between mean shifts were 0.32 V off, where 0.25 was allowed and predicting no change gives 0.44. That supports a large change's direction, and not its size. The other quantities are unchecked. Measured with Ti alone, in other stacks: about +0.25 V for 1 nm of its oxide (Maeng et al., Applied Physics Letters 96, 082905, 2010). No measured shift was compared for W.", "limits": "There is no silicon channel, gate metal or fixed charge, and the layer was put at the interface by hand. The potentials have no explicit long-range electrostatics. PET-MAD's energies favour large dipoles more than r²SCAN's do, so it probably exaggerates differences between layers. The slab's free faces can set its gap. The melt's height is fixed by an assumed volume for each oxide, which the added thickness mostly repeats.", "note": "This is one small glass. Its step scatters from glass to glass by 0.6 to 1.2 V, depending on the layer, so only the mean of many is a prediction. A state's shares are as the DFT code divides it among the atoms, and another division would give other shares.", "zero_of_the_shifts": "The blank only adds HfO₂ to HfO₂, which should shift nothing, yet its vacuum step lies 0.26 ± 0.05 V from that of the stack with no layer, for an unknown cause. So the zero of these shifts is unsure by about that much, and those from the blank were mostly more negative than the measured ones. This layer's mean shift is negative from the blank and positive from the stack with no layer, so the calculation doesn't show which way it moves a threshold.", "threshold_shift_of_all_cells_V": {"mean": -0.244, "standard_error": 0.078, "cells": 125, "mean_from_the_stack_with_no_layer": 0.011}, "r2SCAN": {"vacuum_step_hafnia_less_silica_eV": -1.227, "slab_gap_eV": 2.842, "highest_filled_state_shares": {"O": 0.96, "Si": 0.0, "Hf": 0.04, "Ti": 0.0, "W": 0.0}, "lowest_empty_state_shares": {"O": 0.19, "Si": 0.0, "Hf": 0.04, "Ti": 0.76, "W": 0.01}, "threshold_shift_V": -0.772, "largest_force_left_eV_per_angstrom": 0.082, "dopants": {"Ti": {"effective_coordination_number": 4.01, "oxygen_bond_angstrom": 1.843, "share_of_its_oxygens_on_Si": 0.26, "share_of_its_oxygens_on_Hf": 0.52}, "W": {"effective_coordination_number": 4.27, "oxygen_bond_angstrom": 1.808, "share_of_its_oxygens_on_Si": 0.0, "share_of_its_oxygens_on_Hf": 0.56}}, "Si_O_Si_bridges": 44, "oxygens_on_one_Si": 8, "O_O_bonds": 0}, "HSE06_on_that_structure": {"vacuum_step_hafnia_less_silica_eV": -1.325, "slab_gap_eV": 4.092}, "structure_from_the_learned_potentials": {"cell_angstrom": [10.5, 10.5, 29.0], "elements": "O O O O Si O O Si O O O Si O O Si O O Si O O O O O O O O O O Si O Si O Si O O Si O Si O O O O Si O Si O O Si O O Si Si Si O O Si O O O O O Si Si O Si Si O Si Si Si O O O O O O O O O O O Hf Hf O Hf Hf O O O O O O O O O O O O O Hf O Hf O Hf O O O Hf O O O O Hf O O O O O Hf O Hf O Hf Hf Hf Hf Hf Hf Hf Hf O O O Hf Hf O O Hf O O O Hf O Hf O O O O O O O O Ti O O O O O O Ti Ti Ti Ti Ti W O O W O O", "tags": "10111101010011110011001101001001100010001001010101010111000000010100100111211111222121211122212122222212121112221111221211211111212212222222111211111111111111111111111111", "positions_angstrom": [[1.189, 2.041, 9.646], [8.316, 8.392, 5.279], [4.88, 4.06, 11.942], [1.824, 0.754, 11.833], [1.209, 2.176, 11.265], [8.576, 4.55, 12.032], [6.318, 6.711, 5.1], [1.882, 5.002, 12.314], [1.421, 1.264, 5.354], [3.73, 0.328, 10.118], [6.534, 1.057, 5.779], [5.37, 5.598, 5.792], [4.495, 6.714, 11.698], [4.225, 4.937, 9.302], [8.408, 8.807, 11.425], [10.203, 2.369, 11.846], [9.181, 1.003, 5.421], [1.27, 0.757, 8.651], [7.402, 9.862, 12.143], [7.668, 2.106, 11.35], [0.269, 9.429, 5.555], [5.67, 9.144, 5.587], [7.995, 7.273, 11.878], [3.412, 7.322, 9.22], [2.613, 5.385, 7.395], [6.766, 5.253, 10.412], [7.86, 4.992, 7.957], [8.038, 2.604, 7.137], [4.643, 5.47, 12.773], [3.978, 0.631, 5.555], [2.709, 4.539, 6.011], [9.201, 6.123, 9.944], [3.193, 7.209, 10.852], [3.137, 3.019, 6.308], [5.168, 0.045, 7.853], [8.206, 8.943, 8.179], [1.34, 9.946, 9.588], [0.126, 0.5, 5.938], [1.202, 4.577, 5.419], [2.591, 0.856, 7.724], [0.477, 5.173, 13.074], [9.595, 8.329, 7.601], [6.825, 8.054, 5.862], [2.009, 6.127, 11.143], [2.78, 1.459, 6.224], [5.213, 2.413, 9.314], [8.992, 4.563, 5.617], [8.093, 5.85, 11.125], [10.44, 6.802, 5.627], [5.599, 1.196, 12.648], [10.389, 5.257, 6.1], [2.444, 10.133, 10.787], [3.793, 6.082, 8.236], [9.808, 9.261, 12.12], [9.248, 3.569, 9.699], [6.765, 0.751, 11.625], [3.939, 5.173, 5.123], [8.042, 10.459, 7.614], [7.034, 8.044, 7.491], [0.086, 0.824, 7.55], [4.993, 6.322, 7.193], [9.786, 8.22, 5.985], [7.77, 4.099, 6.607], [8.314, 8.906, 9.796], [9.235, 4.966, 8.826], [5.041, 0.796, 9.288], [6.305, 4.276, 5.949], [5.329, 0.082, 6.23], [8.908, 3.136, 11.24], [7.97, 1.132, 6.502], [10.423, 5.112, 7.734], [6.431, 4.553, 17.398], [6.772, 7.075, 19.18], [9.754, 0.023, 20.123], [5.746, 7.035, 23.845], [5.732, 3.254, 14.869], [2.258, 1.795, 19.298], [8.621, 6.181, 15.474], [6.804, 10.479, 19.102], [6.274, 0.272, 10.165], [8.508, 1.783, 22.083], [1.788, 8.78, 23.472], [4.375, 0.032, 22.372], [2.021, 3.5, 11.693], [9.622, 3.533, 22.372], [7.189, 5.065, 19.063], [5.787, 5.278, 21.889], [10.097, 3.475, 20.239], [9.299, 8.556, 17.908], [7.523, 1.385, 16.688], [8.188, 7.029, 23.898], [2.936, 0.031, 23.896], [3.26, 5.282, 22.084], [2.053, 9.036, 19.325], [0.495, 7.033, 23.844], [3.712, 6.809, 17.418], [5.746, 3.531, 23.847], [0.538, 8.779, 21.887], [2.936, 3.531, 23.9], [1.788, 5.281, 23.472], [8.187, 0.03, 23.896], [7.04, 8.78, 23.473], [9.694, 7.047, 20.341], [1.789, 1.779, 23.472], [2.671, 3.313, 16.802], [0.537, 5.282, 21.885], [2.562, 0.701, 16.792], [0.008, 8.68, 19.462], [4.208, 7.328, 20.16], [3.259, 1.782, 22.083], [8.51, 8.78, 22.083], [8.508, 5.282, 22.082], [8.23, 7.978, 16.393], [6.308, 6.831, 16.219], [1.062, 6.417, 15.503], [1.26, 8.959, 14.016], [8.187, 3.533, 23.899], [5.786, 1.773, 21.89], [3.116, 0.084, 18.706], [0.536, 1.772, 21.888], [3.243, 3.333, 18.738], [8.801, 0.875, 14.04], [7.039, 1.779, 23.474], [5.804, 8.706, 19.732], [10.184, 5.052, 14.84], [0.165, 5.378, 19.7], [9.358, 1.862, 19.369], [6.8, 4.912, 15.424], [4.374, 3.532, 22.376], [5.903, 1.697, 19.832], [2.936, 7.031, 23.897], [5.787, 8.779, 21.889], [7.529, 2.849, 19.512], [9.625, 0.032, 22.37], [7.039, 5.281, 23.474], [3.259, 8.781, 22.082], [0.496, 3.533, 23.841], [4.374, 7.033, 22.373], [5.746, 0.032, 23.845], [0.495, 0.031, 23.844], [1.52, 8.877, 16.724], [9.198, 1.958, 15.67], [9.024, 5.188, 18.529], [9.625, 7.032, 22.37], [2.787, 8.689, 11.397], [5.786, 5.712, 13.851], [8.502, 3.747, 15.047], [4.641, 9.208, 18.02], [9.172, 8.88, 14.946], [3.785, 8.131, 15.116], [10.013, 1.874, 17.581], [4.731, 3.418, 20.104], [6.112, 0.425, 17.037], [4.791, 1.592, 18.128], [4.488, 0.029, 20.279], [5.123, 0.618, 15.504], [2.313, 5.035, 19.332], [0.48, 3.322, 15.477], [0.517, 0.867, 15.122], [9.96, 10.01, 13.825], [4.951, 1.848, 14.219], [2.83, 6.961, 18.949], [5.414, 4.022, 10.214], [4.97, 7.955, 16.538], [1.922, 1.99, 15.728], [6.603, 9.193, 16.496], [3.008, 2.056, 14.324], [1.941, 8.005, 15.325], [3.112, 5.27, 13.369], [0.978, 6.94, 18.645]]}, "structure_after_r2SCAN": {"cell_angstrom": [10.5, 10.5, 29.0], "elements": "O O O O Si O O Si O O O Si O O Si O O Si O O O O O O O O O O Si O Si O Si O O Si O Si O O O O Si O Si O O Si O O Si Si Si O O Si O O O O O Si Si O Si Si O Si Si Si O O O O O O O O O O O Hf Hf O Hf Hf O O O O O O O O O O O O O Hf O Hf O Hf O O O Hf O O O O Hf O O O O O Hf O Hf O Hf Hf Hf Hf Hf Hf Hf Hf O O O Hf Hf O O Hf O O O Hf O Hf O O O O O O O O Ti O O O O O O Ti Ti Ti Ti Ti W O O W O O", "tags": "10111101010011110011001101001001100010001001010101010111000000010100100111211111222121211122212122222212121112221111221211211111212212222222111211111111111111111111111111", "positions_angstrom": [[1.198, 2.033, 9.646], [8.316, 8.392, 5.279], [4.902, 4.034, 11.896], [1.837, 0.724, 11.821], [1.257, 2.161, 11.262], [8.589, 4.515, 12.034], [6.318, 6.711, 5.1], [1.954, 4.962, 12.28], [1.421, 1.264, 5.354], [3.764, 0.331, 10.126], [6.534, 1.057, 5.779], [5.37, 5.598, 5.792], [4.547, 6.702, 11.69], [4.229, 4.932, 9.294], [8.45, 8.749, 11.407], [10.267, 2.397, 11.854], [9.181, 1.003, 5.421], [1.27, 0.757, 8.651], [7.464, 9.822, 12.116], [7.763, 2.042, 11.322], [0.269, 9.429, 5.555], [5.67, 9.144, 5.587], [8.001, 7.239, 11.886], [3.443, 7.328, 9.216], [2.613, 5.385, 7.395], [6.786, 5.241, 10.409], [7.86, 4.992, 7.957], [8.038, 2.604, 7.137], [4.704, 5.438, 12.744], [3.978, 0.631, 5.555], [2.709, 4.539, 6.011], [9.218, 6.107, 9.957], [3.241, 7.202, 10.846], [3.137, 3.019, 6.308], [5.168, 0.045, 7.853], [8.206, 8.943, 8.179], [1.37, 9.938, 9.574], [0.126, 0.5, 5.938], [1.202, 4.577, 5.419], [2.591, 0.856, 7.724], [0.536, 5.085, 13.015], [9.595, 8.329, 7.601], [6.825, 8.054, 5.862], [2.069, 6.106, 11.128], [2.78, 1.459, 6.224], [5.248, 2.396, 9.292], [8.992, 4.563, 5.617], [8.108, 5.82, 11.134], [10.44, 6.802, 5.627], [5.67, 1.162, 12.571], [10.389, 5.257, 6.1], [2.476, 10.117, 10.772], [3.793, 6.082, 8.236], [9.88, 9.156, 12.058], [9.271, 3.564, 9.688], [6.847, 0.705, 11.573], [3.939, 5.173, 5.123], [8.042, 10.459, 7.614], [7.034, 8.044, 7.491], [0.086, 0.824, 7.55], [4.993, 6.322, 7.193], [9.786, 8.22, 5.985], [7.77, 4.099, 6.607], [8.322, 8.872, 9.787], [9.235, 4.966, 8.826], [5.072, 0.784, 9.288], [6.305, 4.276, 5.949], [5.329, 0.082, 6.23], [8.959, 3.12, 11.228], [7.97, 1.132, 6.502], [10.423, 5.112, 7.734], [6.587, 4.382, 17.337], [6.962, 6.882, 19.091], [9.929, -0.198, 20.014], [5.932, 6.815, 23.719], [5.809, 3.127, 14.847], [2.447, 1.608, 19.181], [8.734, 6.017, 15.386], [6.981, 10.284, 18.996], [6.325, 0.24, 10.124], [8.695, 1.563, 21.956], [1.975, 8.56, 23.345], [4.561, -0.188, 22.246], [2.118, 3.462, 11.665], [9.808, 3.314, 22.246], [7.373, 4.852, 18.996], [5.973, 5.058, 21.763], [10.264, 3.264, 20.118], [9.452, 8.361, 17.821], [7.665, 1.223, 16.597], [8.374, 6.81, 23.771], [3.122, -0.189, 23.769], [3.446, 5.062, 21.957], [2.225, 8.846, 19.209], [0.681, 6.813, 23.717], [3.847, 6.656, 17.285], [5.932, 3.311, 23.72], [0.724, 8.56, 21.76], [3.122, 3.311, 23.773], [1.974, 5.061, 23.345], [8.373, -0.189, 23.769], [7.227, 8.56, 23.346], [9.874, 6.821, 20.218], [1.975, 1.559, 23.345], [2.815, 3.134, 16.687], [0.723, 5.062, 21.759], [2.734, 0.515, 16.674], [0.183, 8.461, 19.361], [4.383, 7.12, 20.029], [3.445, 1.562, 21.956], [8.697, 8.56, 21.956], [8.694, 5.062, 21.955], [8.362, 7.798, 16.324], [6.438, 6.651, 16.18], [1.194, 6.202, 15.478], [1.364, 8.695, 13.909], [8.373, 3.313, 23.772], [5.973, 1.553, 21.763], [3.282, -0.116, 18.596], [0.722, 1.552, 21.761], [3.443, 3.125, 18.607], [8.947, 0.72, 13.966], [7.225, 1.559, 23.347], [5.983, 8.506, 19.611], [10.294, 4.885, 14.79], [0.347, 5.162, 19.574], [9.523, 1.644, 19.28], [6.915, 4.755, 15.356], [4.56, 3.312, 22.249], [6.075, 1.496, 19.717], [3.122, 6.811, 23.77], [5.973, 8.559, 21.762], [7.7, 2.648, 19.415], [9.811, -0.188, 22.244], [7.225, 5.061, 23.347], [3.445, 8.561, 21.956], [0.682, 3.313, 23.715], [4.56, 6.813, 22.246], [5.932, -0.188, 23.718], [0.681, -0.188, 23.717], [1.681, 8.698, 16.607], [9.34, 1.798, 15.596], [9.196, 4.979, 18.409], [9.811, 6.812, 22.244], [2.838, 8.681, 11.384], [5.874, 5.61, 13.805], [8.61, 3.574, 14.993], [4.82, 9.042, 17.889], [9.305, 8.722, 14.895], [3.926, 7.929, 14.975], [10.181, 1.669, 17.497], [4.908, 3.213, 19.998], [6.257, 0.246, 16.912], [4.954, 1.406, 18.01], [4.659, -0.178, 20.152], [5.248, 0.447, 15.395], [2.483, 4.812, 19.193], [0.606, 3.146, 15.39], [0.654, 0.67, 15.057], [10.096, 9.849, 13.778], [5.041, 1.725, 14.169], [3.002, 6.745, 18.836], [5.436, 4.01, 10.179], [5.111, 7.8, 16.399], [2.052, 1.804, 15.644], [6.755, 9.024, 16.354], [3.109, 1.889, 14.218], [2.08, 7.783, 15.226], [3.171, 5.253, 13.348], [1.154, 6.741, 18.539]]}, "run_times": ["melt and quench of 2 cells with the learned potential PET-MAD, 64 runs (170 atoms): 3,708 to 6,446 s each on 4 vCPUs (AMD EPYC).", "r²SCAN relaxation, 128 runs (170 atoms): 111 to 1,023 s each on 16 vCPUs (AMD EPYC, Intel Xeon).", "HSE06 single point, 4 runs (170 atoms): 633 to 946 s each on 16 vCPUs (AMD EPYC, Intel Xeon)."]}